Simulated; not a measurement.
{"formula": "ZnV2O6", "space_group": "Pbcn", "property": "refractive index and optical absorption", "method": {"name": "r²SCAN by independent particles, moved to HSE06's gap, without excitons, local fields, phonons or spin–orbit coupling", "program": "dft", "known_error": "In our tests on 54 crystals with direct gaps over 1.2 eV, it missed the refractive index measured below the gap by 3% on average, while Abbe numbers were about a quarter too high, and absorption near the edge was often only half the measured."}, "notes": ["The onsets share the error of HSE06's gap. In our tests on 25 oxides of early transition metals to which it gave 2 to 4 eV, HSE06 missed the measured gap, mostly an edge of absorption, by 0.4 eV on average, and was usually too wide.", "Coordinates of k are in the reciprocal axes of the conventional cell.", "The remaining notes are on the crystal's structure and ground state.", "In our tests on thirteen oxides of pentavalent V, the gap in r²SCAN was from 13% narrower than the measured one to 30% wider, and more often wider."], "caution": "The crystal's structure or ground state is in some doubt; see the notes after the results.", "values": {"refractive_index_at_long_wavelengths": 2.55, "electronic_permittivity": 6.51, "refractive_index_at_589_nm": 2.72, "refractive_index_at_589_nm_by_polarisation": {"along a": 2.83, "along b": 2.56, "along c": 2.76}, "birefringence_at_long_wavelengths": 0.218, "birefringence_at_589_nm": 0.269, "abbe_number": 12, "onset_of_direct_absorption_at_1_per_μm_eV": 3.54, "onset_above_band_gap_eV": 0.03, "onset_of_direct_absorption_at_10_per_μm_eV": 3.64, "direct_absorption_at_589_nm_per_μm": 0, "efficiency_of_an_ideal_solar_cell_0.5_μm_thick_by_direct_absorption_percent": 1.1}, "structure": {"cell": {"a": 13.515, "b": 5.589, "c": 4.778}, "sites": [["Zn", "4c", 0, 0.188, 0.25], ["V", "8d", 0.1627, 0.3158, 0.7464], ["O", "8d", 0.0837, 0.1247, 0.5988], ["O", "8d", 0.0984, 0.3997, 0.0516], ["O", "8d", 0.2467, 0.3645, 0.4045]], "relaxed_in": "r²SCAN", "starting_structure": "a calculated one from the Materials Cloud three-dimensional crystals database, as copied in the data set Massive Atomic Diversity"}, "ground_state": {"method": "r²SCAN", "program": "dft", "energy_above_hull_meV_per_atom": 10, "magnetic_order": "none"}, "notes_on_the_results": {"notes": ["Every transition is moved up by 1.06 eV, which makes the least direct gap 3.54 eV, as in HSE06. The band gap in HSE06 is 3.51 eV, and without phonons nothing is absorbed between the two.", "The transition across r²SCAN's least direct gap, at a point near k = (0, 0.25, 0), is weak: its Kane energy 2|p|²/m is 0.23 eV, as a mean over polarisations (0.00 along a, 0.00 along b and 0.68 along c). The first transition at that point whose mean Kane energy is 1 eV or more lies 0.78 eV higher. But absorption is strong just above that gap, so the transition across the least direct gap doesn't describe the edge.", "Some polarisation reaches 1 per μm at 3.54 eV, and at 3.63 eV all of them do, a spread of 0.09 eV. By axis, it is first reached at 3.63 eV along a, 3.56 eV along b and 3.54 eV along c.", "Up to 11 eV, the mean ε₂, smoothed, has a peak of 11 at 4.8 eV.", "The remaining notes are on the crystal's structure and ground state.", "Another structure of this formula, one from the Materials Project in space group C2/m, lies 6 meV per atom below the crystal."]}, "run_times": {"this_property": ["HSE06 single point with band energies (36 atoms, 24 k-points, bands at 6 k-points): 3.7 min on 16 vCPUs (AMD EPYC).", "r²SCAN single point with independent-particle optics, 2 runs (36 atoms, 50 k-points): 41 s (1 k-point for the optics, 87 empty bands) and 17 min (128 empty bands) on 4 vCPUs (AMD EPYC).", "Together these used 2.2 vCPU-hours."]}}